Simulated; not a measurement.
{"formula": "NiS", "space_group": "P6_3/mmc", "property": "the elastic constants, and the bulk, shear and Young's moduli", "method": {"name": "small strains, starting from the crystal as relaxed in BLYP", "program": "our DFT code", "run_in": "BLYP", "as_run": ["Our DFT code strained the relaxed crystal, in BLYP."], "in_general": "The cell is strained slightly along each independent direction, its atoms are relaxed, and the elastic constants are read from the stresses, in the ground state's own method and magnetic order. The moduli are Hill's means for a dense polycrystal at 0 K. They say how a perfect crystal gives at first, and nothing of when it yields or breaks. Our DFT code, VASP or ABINIT gives the forces and stresses, and our own scripts fit the constants to them. Outside our DFT code they also relax the atoms, and they correct VASP's stress for its cutoff.", "caveats": ["The ground state's runs didn't search the filling of the open d or f shell, so a state of lower energy, perhaps with a gap, may have been missed."]}, "notes": ["Our DFT code strained the relaxed crystal, in BLYP."], "caution": "Some of these results are doubtful; see the notes after them.", "values": {"bulk_modulus_in_GPa": 92, "shear_modulus_in_GPa": 17, "Young's_modulus_in_GPa": 49}, "structure": {"cell": {"a": 3.54, "c": 5.397}, "sites": [["Ni", "2a", 0, 0, 0], ["S", "2c", "1/3", "2/3", 0.25]], "relaxed_in": "BLYP", "starting_structure": "a measured one from the Crystallography Open Database"}, "notes_on_the_results": {"notes": ["Elastic constants in GPa (atoms relaxed under strains of about 2%, x along a and y in the plane of a and b): C₁₁ = 138, C₁₂ = 82.7, C₁₃ = 58.5, C₃₃ = 149, C₄₄ = 6.0.", "A polycrystal, by Hill's mean: bulk modulus 91.6 GPa, shear modulus 17.3 GPa, Young's modulus 48.9 GPa, Poisson's ratio 0.41. The crystal is so anisotropic that the mean is only a rough guide, since Reuss's and Voigt's bounds put the shear modulus between 11.7 and 23.0 GPa."]}, "run_times": {"this_calculation": ["Our DFT code, BLYP relaxation in a fixed cell for the elastic constants, 5 runs (4 atoms, 6,174 k-points, spin-polarised): from 13 s (1 step) to 73 s (4 steps) on 16 vCPUs, summing to 3.2 min."]}}